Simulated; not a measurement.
{"formula": "KCoZrS3", "space_group": "P2_1/m", "property": "magnetic ordering temperature, exchange couplings and magnons", "method": {"name": "r²SCAN linear response, with a classical Monte Carlo", "program": "The DFT code and UppASD 6.0.2"}, "notes": ["These values belong to the calculated collinear order, which may well not be the real one, and another order would have others.", "The spins are turned slightly, with all the electrons free to relax, and the energy is mapped on E = −Σ J e·e over pairs of unit vectors, so a positive J favours parallel spins.", "The model leaves out anisotropy, which can hold a collinear order against a small gain.", "The Curie–Weiss temperature is much rougher than an ordering temperature, and can have the wrong sign where couplings compete.", "A coupling's neighbours are the number of such pairs that an atom of its first site has, on average.", "With the same couplings, quantum spins S would have mean-field and Curie–Weiss temperatures (S + 1)/S times as large as these classical ones.", "The remaining notes are on the crystal's structure and ground state.", "r²SCAN's large moments can open a gap in a chalcogenide or pnictide of Fe, Co or Ni that is really a metal, as FeSe is, though a real gap may also be over twice as wide.", "r²SCAN can choose the wrong magnetic order, or give one to a crystal that really has none."], "caution": "Some of these results are doubtful; see the notes after them.", "values": {"neel_temperature_K": null, "mean_field_temperature_K": null, "curie_weiss_temperature_K": -332, "model_keeps_the_order": false, "magnon_bandwidth_meV": null, "mean_spins_with_what_they_induce_μB": {"Co": 1.79}, "chief_couplings": [{"pair": "Co–Co", "distance_Å": 2.66, "neighbours": 2, "spins": "opposed", "J_meV": -34.7}, {"pair": "Co–Co", "distance_Å": 3.71, "neighbours": 2, "spins": "parallel", "J_meV": -10.1}, {"pair": "Co–Co", "distance_Å": 5.88, "neighbours": 2, "spins": "opposed", "J_meV": 2.2}, {"pair": "Co–Co", "distance_Å": 8.05, "neighbours": 2, "spins": "opposed", "J_meV": -0.02}, {"pair": "Co–Co", "distance_Å": 8.3, "neighbours": 2, "spins": "opposed", "J_meV": -0.21}]}, "structure": {"cell": {"a": 8.527, "b": 3.707, "c": 9.134, "beta": 111.44}, "sites": [["K", "2e", 0.2213, 0.25, 0.2454], ["Co", "2e", 0.0808, 0.25, 0.6048], ["Zr", "2e", 0.6871, 0.25, 0.1642], ["S", "2e", 0.1166, 0.25, 0.864], ["S", "2e", 0.5338, 0.25, 0.8519], ["S", "2e", 0.7898, 0.25, 0.4613]], "relaxed_in": "r²SCAN", "starting_structure": "a calculated one from the Alexandria database"}, "ground_state": {"method": "r²SCAN", "program": "dft", "energy_above_hull_meV_per_atom": 0, "magnetic_order": "antiferromagnetic"}, "notes_on_the_results": {"notes": ["With all its spins parallel, the crystal lies 32 meV per spin above this order in r²SCAN, which is far less than in the model. So its spins don't follow the model, and none of these values can be relied on.", "In this calculation it is an insulator.", "All of one atom's couplings add up to: Co +46.0 meV. In such a sum each counts as positive where it favours this order. The model fades them out between 7 and 14 Å, and each sum is of the faded ones, though the chief couplings are given whole. In the model, parallel spins lie 66 meV per spin above this order, with the structure held.", "Cooled in UppASD, the model ends in a spiral or canted state, 2.8 meV per spin below this order. That gain is 10.7% of the cooled state's energy. In that state the Co–Co pairs at 2.66 Å that are opposed in this order have a mean cosine of −0.71, and the Co–Co pairs at 3.71 Å that are parallel in this order have a mean cosine of 0.00.", "In a classical Monte Carlo (UppASD) the cooled state orders at 10 K, against 199 K in mean field. Since that state isn't the collinear order that was calculated, neither of its temperatures is given as a value. Couplings from small turns may not hold so far from the calculated order, so they suggest only that turning some spins would lower it. Its couplings of over a twentieth of the strongest join the spins only into chains. The Monte Carlo's figure then rests on what little holds the order together, and on the shape of the sample that was simulated, so it isn't given as a value. Whether and where the real crystal orders would also depend on quantum fluctuations and on the anisotropy, which is left out.", "The response is on a k-mesh of 120 points, with a smearing of 0.05 eV.", "The remaining notes are on the crystal's structure and ground state.", "Against the structure on which the magnetic orders were first compared, the lowest one's relaxation shifts atoms by up to 0.09 Å."]}, "run_times": {"this_property": ["r²SCAN single point (12 atoms, 60 k-points, spin-polarised, light settings): 27 s on 4 vCPUs (Intel Xeon).", "r²SCAN single point with exchange couplings (12 atoms, 120 k-points, spin-polarised): 2.7 min on 16 vCPUs (Intel Xeon).", "UppASD, classical Heisenberg Monte Carlo temperature scan with the model's ground state (2 spins and 76 couplings per cell, supercells of some thousands of spins): 3.8 min on 2 vCPUs (AMD EPYC).", "Together these used 53 vCPU-minutes."]}}